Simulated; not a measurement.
{"formula": "CuInHfSeS2", "space_group": "Cmcm", "property": "dielectric response", "method": {"name": "r²SCAN perturbation theory, at 0 K", "program": "dft", "known_error": "In our tests against measurements, in r²SCAN, electronic permittivities over 5, in transition metals' compounds, were typically 16% too high (12 crystals), and static ones over 40 were from 6 to 130% too high, the largest worst (8, mostly measured at room temperature)."}, "notes": ["In our tests on crystals that have gaps under 1.5 eV and no Pb or Bi, the electronic permittivity was up to 40% off.", "Our six compounds of Cu had electronic permittivities 15 to 38% too high.", "The indices and the reflectance, at normal incidence, hold well below the gap and above the vibrations, and the polarisability is by Clausius and Mossotti's relation. A single permittivity is a mean over directions, and the single index and the reflectance follow from the mean electronic permittivity. The principal indices are listed lowest first, and the birefringence is their spread.", "Tensors have x along a and y in the plane of a and b, and a Born tensor is that of the atom at its site's listed position, with a row for each direction of the field.", "The listed frequencies are harmonic, at Γ and transverse, with each degenerate set given once. Stability away from Γ wasn't calculated.", "The values leave out spin–orbit coupling.", "The remaining notes are on the crystal's structure and ground state.", "r²SCAN puts Cu's and Ag's filled d levels too high, so such a compound's gap is typically 0.6 to 1.1 eV too narrow, and can close."], "caution": "Some of these results are doubtful; see the notes after them.", "structure": {"cell": {"a": 3.715, "b": 14.321, "c": 9.993}, "sites": [["Cu", "4c", 0, 0.4604, 0.25], ["In", "4c", 0, 0.7548, 0.25], ["Hf", "4a", 0, 0, 0], ["Se", "4c", 0, 0.072, 0.25], ["S", "8f", 0, 0.3815, 0.0532]], "relaxed_in": "r²SCAN", "starting_structure": "a calculated one from the Open Quantum Materials Database"}, "values": {"static_permittivity": 61.5, "electronic_permittivity": 10.4, "ionic_permittivity": 51.1, "refractive_index": 3.22, "principal_refractive_indices": [3.065, 3.263, 3.332], "birefringence": 0.266, "reflectance_below_the_gap": 0.277, "electronic_polarisability_Å3_per_formula_unit": 24.0, "static_permittivity_tensor": [[67.3, 0, 0], [0, 42.4, 0], [0, 0, 74.9]], "electronic_permittivity_tensor": [[10.6, 0, 0], [0, 9.4, 0], [0, 0, 11.1]], "born_charges_e": [{"site": "Cu", "mean": 0.05, "tensor": [[0.22, 0, 0], [0, 0.28, 0], [0, 0, -0.35]]}, {"site": "In", "mean": 2.67, "tensor": [[2.38, 0, 0], [0, 3.83, 0], [0, 0, 1.81]]}, {"site": "Hf", "mean": 5.83, "tensor": [[6.84, 0, 0], [0, 3.06, 0.94], [0, 0.02, 7.6]]}, {"site": "Se", "mean": -2.77, "tensor": [[-1.58, 0, 0], [0, -2.16, 0], [0, 0, -4.56]]}, {"site": "S", "mean": -2.89, "tensor": [[-3.93, 0, 0], [0, -2.5, 0.29], [0, 0.93, -2.25]]}], "infrared_active_frequencies_cm-1": [18, 25, 54, 61, 65, 75, 95, 126, 137, 153, 171, 189, 224, 255, 290, 300], "permittivity_that_each_adds": [7.19, 9.34, 10.2, 1.88, 5.41, 6.54, 0.01, 0.09, 7.28, 1.72, 0.37, 0.17, 0.38, 0.42, 0.18, 0.01], "other_optical_frequencies_cm-1": [24, 44, 45, 51, 68, 76, 108, 148, 162, 181, 189, 228, 230, 267, 269, 305, 309], "highest_polar_longitudinal_frequency_cm-1": 304}, "ground_state": {"method": "r²SCAN", "program": "dft", "energy_above_hull_meV_per_atom": 105, "magnetic_order": "none"}, "notes_on_the_results": {"notes": ["The least direct gap is only 0.87 eV in r²SCAN, whose gaps are usually too narrow, so the electronic permittivity and the figures that grow with it may be too large. In our tests r²SCAN's ε∞ was 7% above measurement in GaAs, but 29% in Cu₂O, whose band edge has d states.", "Of the 51.1 that the ions add to the mean permittivity, 10.2 comes from the vibration at 54 cm⁻¹ (kinetic energy 75% In), 9.34 from that at 25 cm⁻¹ (71% In and 21% Hf) and 7.28 from that at 137 cm⁻¹ (61% S, 22% Hf and 10% Cu). The lowest vibration that adds 0.1 or more is at 18 cm⁻¹ (72% In and 17% Hf), and adds 7.19. The polar vibrations' mean frequency, weighted by what each adds and taken over inverse squares, is 34 cm⁻¹.", "The lowest optical vibration's kinetic energy is 72% In and 17% Hf, and the highest one's 86% S and 13% Cu.", "The lowest frequency is too near zero to tell whether the crystal would distort, since for such a vibration a real one under 20 cm⁻¹ can't be told from an imaginary one.", "The structure's symmetry forbids piezoelectricity."]}, "run_times": {"this_property": ["r²SCAN DFPT Γ-point phonons, permittivity and Born charges with their ground state (12 atoms, 120 k-points, 810-point k-mesh for the density and further k-points of its own for the field's response): 5.5 min on 16 vCPUs (Intel Xeon).", "r²SCAN DFPT Γ-point phonons with their ground state (12 atoms, 432 k-points): 3.7 min on 16 vCPUs (Intel Xeon).", "Together these used 2.4 vCPU-hours."]}}